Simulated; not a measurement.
{"formula": "PuSbO5", "space_group": "C2/c", "property": "magnetic ground state among collinear orders", "method": {"name": "r²SCAN+U (U = 1 eV on Pu)", "program": "dft", "known_error": "Our tests don't give its error for the magnetic order of a compound of Np or Pu, and it can choose the wrong order, or give one to a crystal that really has none."}, "notes": ["The moments are spins alone, and a site's is that within a sphere whose radius is about 0.4 of its atom's shortest bond.", "A label such as O3 counts that element's sites, in the structure's order.", "The values with spin–orbit coupling rest on a further run, with no atom moved and the spins started along c. All the others leave it out. A small change in an actinide's spin doesn't show that the coupling matters little.", "The moments on plutonium are the spins alone, without the orbital moment, which opposes the spin and is usually as large or larger. The real moments on plutonium, and their order, may be quite different, or they may vanish.", "With spin–orbit coupling a gap in r²SCAN+U is usually too narrow, so it needn't be nearer the real one than the gap without."], "caution": "Some of these results are doubtful; see the notes after them.", "structure": {"cell": {"a": 8.74, "b": 6.455, "c": 7.609, "beta": 115.37}, "sites": [["Pu", "4e", 0, 0.4638, 0.25], ["Sb", "4a", 0, 0, 0], ["O", "4e", 0, 0.0804, 0.25], ["O", "8f", 0.0131, 0.2955, 0.9743], ["O", "8f", 0.2437, 0.4706, 0.3687]], "relaxed_in": "r²SCAN+U (U = 1 eV on Pu)", "starting_structure": "a guess, made by putting other elements into another crystal's structure, and relaxing or resizing it with learned potentials"}, "values": {"magnetic_order": "antiferromagnetic", "kind_of_order_is_decided_in_this_method": true, "net_moment_μB_per_formula_unit": 0.0, "site_moments_μB": {"Pu": [2.7, -2.7], "O3": [0.14, -0.14]}, "with_spin_orbit": {"sizes_of_spin_moments_μB": {"Pu": 2.52}}, "without_it_on_the_same_k_points": {"sizes_of_spin_moments_μB": {"Pu": 2.7}}, "list_of_orders": [{"order": "the ground state's order (spins opposed in all of the Pu–Pu pairs at 3.84 Å, all at 5.18 Å and all at 5.20 Å)", "energy_meV_per_magnetic_atom": -1.3}, {"order": "spins opposed in half of the Pu–Pu pairs at 3.84 Å, all at 5.18 Å and none at 5.20 Å", "energy_meV_per_magnetic_atom": -0.9}, {"order": "spins opposed in half of the Pu–Pu pairs at 3.84 Å, none at 5.18 Å and all at 5.20 Å", "energy_meV_per_magnetic_atom": -0.9}, {"order": "spins opposed in half of the Pu–Pu pairs at 3.84 Å, none at 5.18 Å and none at 5.20 Å", "energy_meV_per_magnetic_atom": -0.8}, {"order": "parallel spins", "energy_meV_per_magnetic_atom": 0}]}, "ground_state": {"method": "r²SCAN+U", "program": "dft", "energy_above_hull_meV_per_atom": 10}, "notes_on_the_results": {"notes": ["By their coarse meshes of k-points, the list's energies can be several meV off.", "Spins are opposed in all of the Pu–Pu pairs at 3.83 Å and in all at 5.19 Å. The spins form alternating (001) layers, 3.4 Å apart.", "This is the lowest state found from 17 collinear starts. The list's distances and energies, per Pu, are from rougher runs with fewer k-points, on the structure relaxed from parallel spins. With the two compared states relaxed and with the full k-points, this state lies 1.1 meV per Pu below parallel spins. The list leaves out further states, from −0.4 up.", "An order of the f orbitals strains the crystal by up to 0.2% and shifts atoms by up to 0.03 Å, which is averaged out in the structure that is given.", "The electrons with a U may settle in several states, and this is the lowest that a search found in this cell. The orbitals with a U have less symmetry than the starting structure, and the atoms were free to follow."]}}